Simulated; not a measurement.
{"formula": "MoO2", "space_group": "P4_2/mnm", "property": "vacancy", "of": {"defect": "O vacancy", "charge": 0}, "method": {"name": "r²SCAN+U (U = 2.7 eV on Mo) supercell, relaxed in a fixed cell", "program": "dft"}, "notes": ["It is in a ferromagnetic supercell of 72 atoms that repeats every 9.3 Å.", "The crystal is a metal, so the vacancy's electrons weren't started on chosen atoms, where a U might hold them.", "With a U, the energy of elemental O has a shift that is fitted to measured formation enthalpies.", "In the compound the chemical potential of O is at most its element's, and wherever it is lower, the vacancy costs less by as much.", "The remaining notes are on the crystal's structure and ground state.", "r²SCAN+U can choose the wrong magnetic order, or give one to a crystal that really has none."], "caution": "The crystal's structure or ground state is in some doubt; see the notes after the results.", "values": {"formation_energy_with_its_atom_put_in_its_element_eV": 5.05, "the_same_with_no_atom_moved_eV": 5.11, "element_as": "O₂'s fitted energy", "change_of_net_moment_muB": 2.0}, "structure": {"cell": {"a": 4.655, "c": 3.201}, "sites": [["Mo", "2a", 0, 0, 0], ["O", "4f", 0.3033, 0.3033, 0]], "relaxed_in": "r²SCAN+U (U = 2.7 eV on Mo)", "starting_structure": "a calculated one from the Materials Project"}, "ground_state": {"method": "r²SCAN+U", "program": "dft", "energy_above_hull_meV_per_atom": 0, "magnetic_order": "ferromagnetic"}, "notes_on_the_results": {"notes": ["Relaxing moves the nearest atoms: 3 Mo by 0.01 Å outwards on average.", "A learned potential (PET-OMat) gave DFT its first guess, and found no other low minimum by pushing the atoms around this vacancy.", "The remaining notes are on the crystal's structure and ground state.", "Learned potentials relaxed some other structures of this formula and put them higher, and DFT didn't calculate them, so one may still be lower.", "The crystal comes out as a metal with its U, which suits insulators: a U favours moments, and an order of charges or orbitals that would open a gap can be missed.", "A U works against bonds between atoms of Mo or W, and favours moments in their place: in our tests with r²SCAN, it removed the pairs of MoO₂'s measured structure, and took the real La₂Mo₂O₇ from 9 to 67 meV per atom above the hull. Here such atoms have moments and lie near enough to bond, so those moments, the structure and any gap may be false, and the crystal may seem more stable than it is."]}, "run_times": {"this_property": ["The learned potential PET-OMat, relaxations of a supercell with a vacancy (71 atoms, 1 defect position): 38 s on 16 vCPUs (AMD EPYC).", "r²SCAN+U relaxation in a fixed cell, 2 runs (3×3×3 k-mesh, spin-polarised): 99 s (72 atoms, 4 steps) and 2.6 min (71 atoms, 6 steps) on 16 vCPUs (AMD EPYC).", "r²SCAN+U single point, 2 runs (6 atoms, spin-polarised): 9 s (324 k-points) and 19 s (2,304 k-points) on 4 vCPUs (AMD EPYC).", "r²SCAN+U single point, 2 runs (71 atoms, spin-polarised): 2.4 min (3×3×3 k-mesh) and 5.8 min (192 k-points) on 16 vCPUs (AMD EPYC).", "Together these used 3.5 vCPU-hours.", "Its runs, timed or not, include those on the perfect crystal, but not any shared ones behind its element's energy."]}}